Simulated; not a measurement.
{"formula": "CuGaSeS", "space_group": "I2_12_12_1", "property": "point defect", "of": {"defect": "Fe on Cu's site"}, "method": {"name": "r²SCAN supercell at one k-point, searched from several starting structures in PBEsol, corrected for its size, and set against HSE06's band edges", "program": "VASP 6.6.1, with our DFT code for the band edges and the permittivity, and pydefect 0.10.1 for the correction", "known_error": "Twenty-nine levels of Ti to Cu, nearly all in tetrahedral semiconductors, were 0.2 eV from measured ones on average, but both in gaps of over 3.5 eV were 0.8 too high; formation energies were 0.5 eV off for Schottky and Frenkel pairs, nearly all in halides, and a like calculation of neutral oxygen vacancies was 0.8 eV off."}, "notes": ["Charges from +3 to −3 were calculated, in a supercell of 48 atoms whose images lie 10.2 Å apart. There, at one mean-value k-point, away from Γ, VASP relaxed 37 defect structures with PBEsol, and then, with r²SCAN, the best at each charge that the defect held. A relaxation stops, often at its first step in the second functional, once it is predicted to gain under 4 meV more in the first or 8 meV in the second, and that gain is counted. One that runs out of steps may have up to 50 meV left. The size correction (after Kumagai and Oba) uses a static permittivity of 10.4 to 11.2 by axis.", "Where Fe has a partly filled d or f shell, its levels are less sure, since r²SCAN misplaces such a shell.", "Only the nearest neighbours are listed, so longer bonds may be left out.", "The remaining notes are on the crystal's structure and ground state.", "r²SCAN puts Cu's and Ag's filled d levels too high, so such a compound's gap is typically 0.6 to 1.1 eV too narrow, and can close."], "caution": "Some of these results are doubtful; see the notes after them.", "values": {"host_band_gap_eV": 1.74, "stable_charges": [1, 0], "transition_levels": [{"charges": "+1/0", "above_valence_band_eV": 1.03, "below_conduction_band_eV": 0.71}], "formation_energy_with_fermi_level_at_valence_band_top_eV": {"+1": -0.4, "0": 0.63, "-1": 3.08}, "formation_energy_with_fermi_level_in_mid_gap_eV": 0.47, "growth_for_these_energies": {"favours_the_defect": "most", "chemical_potentials_from_elements_at_0_K_eV": {"Fe": 0.0, "Cu": -0.09}, "in_equilibrium_with": ["the phases into which the crystal would decompose, in its place", "solid CuGaS₂ from the Materials Project", "solid CuGaSe₂ from the Materials Project", "solid FeS from the Materials Project", "solid GaSe from the Materials Project"]}, "unpaired_electrons": {"+1": 4, "0": 3}, "capture_of_a_carrier": {"charge_before": 0, "captures": "hole", "zero_phonon_line_eV": 1.03, "relaxation_energy_eV": 0.12, "mean_phonon_energy_meV": null, "huang_rhys_factor": null, "classical_barrier_to_nonradiative_capture_eV": null, "emission_peak_if_radiative_eV": 0.91, "emission_width_at_300_K_eV": 0.18}}, "structure": {"cell": {"a": 5.437, "b": 5.477, "c": 10.821}, "sites": [["Cu", "4c", 0, 0.25, 0.1101], ["Ga", "4c", 0, 0.25, 0.6216], ["Se", "4a", 0.7593, 0, 0.25], ["S", "4b", 0.25, 0.9949, 0]], "relaxed_in": "r²SCAN", "starting_structure": "a calculated one from the Materials Project"}, "ground_state": {"method": "r²SCAN", "program": "our DFT code", "energy_above_hull_meV_per_atom": 8, "magnetic_order": "none"}, "notes_on_the_results": {"notes": ["Aligned by the mean electrostatic potential, HSE06's valence-band top lies 0.64 eV below r²SCAN's, and its conduction-band bottom 0.19 eV above r²SCAN's, whose gap is 0.91 eV with the supercell's settings. Unless it is said below, a deep level stays put while those edges move, so its depth changes by that edge's shift.", "At a charge of +1, with four unpaired electrons and 90% of the atoms' spin on one Fe, it has 2 S at 2.34 Å and 2 Se at 2.46 Å, where Cu had 2 S at 2.28 Å and 2 Se at 2.42 Å. At a charge of 0, with three unpaired electrons and 96% of the atoms' spin on one Fe, it has 2 S at 2.30 Å and 2 Se at 2.42 Å, where Cu had 2 S at 2.28 Å and 2 Se at 2.42 Å.", "These energies put the crystal 8 meV per atom above its competing phases of other formulas, which is within the functional's error, so it is taken as level with them, which narrows the chemical potentials' range or fixes them.", "At a charge of 0 the defect can capture a hole from the valence-band top, which frees 1.03 eV. The atoms then move, by 1.4 amu^½ Å in mass-weighted distance, and give 0.12 eV to phonons, so the emission peaks at 0.91 eV. Of that relaxation, 0.06 eV is the correction for the cell's size, mostly for the ions' polarisation beyond it. The motion and its forces are only those within the cell. They relax too little within the cell for the phonons' energy to be told from noise, but by a classical estimate the band is 0.18 eV wide at half its height at 300 K. As it came, that energy is 26 meV, for a Huang–Rhys factor of 4.6, which is only for information. The two states' parabolas cross 1.8 eV up, which is the classical barrier to capture without light. Any error in HSE06's gap passes into these energies. This isn't the light of a transition within Fe's own d or f shells, which wasn't calculated. With so little relaxation the barrier can't be told from noise either. In our tests in GaN, this method's emission peaks were 0.15 to 0.9 eV too low.", "With the Fermi level at the valence-band top, the formation energy is 2.35 eV at a charge of +3, 5.96 eV at −2 and 9.26 eV at −3. By these runs those charges are never stable, and in a larger cell the defect may not keep them.", "With the Fermi level less than 0.40 eV above the valence-band top its energy is below zero, so it would form until it had pushed the Fermi level back."]}, "run_times": {"this_property": ["Our DFT code, r²SCAN single point (8 atoms, 72 k-points): 7 s on 4 vCPUs (Intel Xeon 6975P-C).", "Our DFT code, HSE06 single point with band energies (8 atoms, 5×5×5 k-mesh, bands at 1 k-point): 80 s on 16 vCPUs (AMD EPYC).", "Our DFT code, r²SCAN single point with band energies (8 atoms, 128 k-points, bands at 4 k-points): 19 s on 4 vCPUs (AMD EPYC).", "Our DFT code, r²SCAN DFPT Γ-point phonons, permittivity and Born charges with their ground state (8 atoms, 128 k-points, 10×10×10 k-mesh for the density and further k-points of its own for the field's response): 81 s on 16 vCPUs (AMD EPYC).", "pydefect, finite-size charge corrections, 42 runs: 2 to 3 s each on 4 vCPUs, summing to 95 s.", "Its runs, timed or not, include those on the perfect crystal, and any on an element, but not those behind its hull of competing phases."]}}